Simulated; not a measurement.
{"formula": "CsCl", "space_group": "Pm-3m", "property": "the elastic constants, and the bulk, shear and Young's moduli, in a hybrid", "method": {"name": "small strains in a hybrid, starting from the crystal as relaxed in r²SCAN0", "program": "dft", "run_in": "r²SCAN0", "as_run": ["The DFT code strained the relaxed crystal in r²SCAN0. Its stresses are corrected for a coarse k-mesh by runs of r²SCAN."], "in_general": "The crystal is strained slightly along each independent direction, in the hybrid that relaxed it and its own magnetic order. Each cell's atoms are relaxed on a coarse k-mesh, and r²SCAN's change of stress on a fine one corrects for that, except in a magnetic or correlated insulator, or where a strain nearly closes r²SCAN's gap. The moduli are Hill's means at 0 K. The DFT code relaxes the crystal and each strained cell's atoms, and gives the stresses. Our own scripts combine them and fit the constants."}, "notes": ["The DFT code strained the relaxed crystal in r²SCAN0. Its stresses are corrected for a coarse k-mesh by runs of r²SCAN."], "structure": {"cell": {"a": 4.127}, "sites": [["Cs", "1a", 0, 0, 0], ["Cl", "1b", 0.5, 0.5, 0.5]], "relaxed_in": "r²SCAN0", "starting_structure": "a measured one from the Crystallography Open Database"}, "values": {"bulk_modulus_in_GPa": 19, "shear_modulus_in_GPa": 11, "Young's_modulus_in_GPa": 28}, "notes_on_the_results": {"notes": ["Elastic constants in GPa (atoms relaxed under strains of about 1%): C₁₁ = 38.0, C₁₂ = 9.1, C₄₄ = 9.2.", "A polycrystal, by Hill's mean: bulk modulus 18.7 GPa, shear modulus 11.0 GPa, Young's modulus 27.7 GPa, Poisson's ratio 0.25.", "Held at the hybrid's lattice and not its own, and with its atoms relaxed, r²SCAN gives a bulk modulus of 19.3 GPa and a shear modulus of 11.2 GPa."]}, "run_times": {"this_calculation": ["r²SCAN relaxation in a fixed cell for the elastic constants, 3 runs (2 atoms, 256 k-points, 1 step): 2 to 3 s each on 4 vCPUs (AMD EPYC), summing to 7 s.", "r²SCAN0 relaxation in a fixed cell for the elastic constants, 2 runs (2 atoms, 54 k-points, 1 step): 21 to 24 s each on 16 vCPUs (AMD EPYC).", "r²SCAN single point for the elastic constants, 4 runs (2 atoms): from 1 s (54 k-points) to 2 s (256 k-points) on 4 vCPUs (AMD EPYC), summing to 6 s.", "Together these used 13 vCPU-minutes."]}}